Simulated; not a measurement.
{"formula": "Ba5Bi2O9(O2)", "space_group": "C2", "property": "vacancy", "of": {"defect": "Bi vacancy", "charge": 0}, "method": {"name": "r²SCAN supercell, relaxed in a fixed cell", "program": "dft", "known_error": "In 25 pure metals the vacancy's energy was 0.3 eV from the measured one on average and up to 1.1 eV off, and five vacancies other than O's in compounds with a gap were 0.2 to 1.1 eV too low; no alloy or metallic compound was checked, and of magnetic compounds only two oxides, whose O vacancies were 0.3 and 0.9 eV too high."}, "notes": ["Only the neutral defect was calculated, though in a crystal with a gap a charged one may cost less.", "An element's sites are numbered in the order in which the structure lists them.", "The values leave out spin–orbit coupling.", "The remaining notes are on the crystal's structure and ground state.", "The gap in r²SCAN is typically 20 to 30% too narrow, by our tests."], "caution": "Some of these results are doubtful; see the notes after them.", "structure": {"cell": {"a": 6.207, "b": 10.704, "c": 18.753, "beta": 93.01}, "sites": [["Ba", "2a", 0, 0, 0], ["Ba", "2b", 0, 0.3179, 0.5], ["Ba", "4c", 0.002, 0.6572, 0.617], ["Ba", "4c", 0.0019, 0.6565, 0.1172], ["Ba", "4c", 0.0081, 0.3168, 0.727], ["Ba", "4c", 0.0135, 0.9897, 0.2267], ["Bi", "4c", 0.0183, 0.3265, 0.9196], ["Bi", "4c", 0.0157, 0.9897, 0.4196], ["O", "2a", 0, 0.478, 0], ["O", "2b", 0, 0.8367, 0.5], ["O", "4c", 0.039, 0.1608, 0.3733], ["O", "4c", 0.0454, 0.1582, 0.8701], ["O", "4c", 0.0886, 0.7074, 0.2512], ["O", "4c", 0.1194, 0.6368, 0.7516], ["O", "4c", 0.1925, 0.4107, 0.1524], ["O", "4c", 0.206, 0.9146, 0.652], ["O", "4c", 0.2189, 0.4135, 0.6236], ["O", "4c", 0.2127, 0.9045, 0.1204], ["O", "4c", 0.2255, 0.0591, 0.5104], ["O", "4c", 0.2237, 0.2547, 0.0118]], "relaxed_in": "r²SCAN", "starting_structure": "a guess, made by putting other elements into another crystal's structure, and relaxing or resizing it with learned potentials"}, "values": {"formation_energy_with_its_atom_put_in_its_element_eV": null, "element_as": null, "change_of_net_moment_muB": null}, "ground_state": {"method": "r²SCAN", "program": "dft", "energy_above_hull_meV_per_atom": 5, "magnetic_order": "none"}, "notes_on_the_results": {"notes": ["Those differ slightly, which adds to the error of any difference between the runs, and can by itself fail a check.", "Its energy isn't settled. Of the 76 atoms over 5.0 Å away, it moves 8 by more than the 0.5 Å that is allowed. The largest such move is O's 1.20 Å, so the supercell may be too small for it, or the crystal unstable. In a supercell of 108 atoms that repeats every 10.7 Å, the calculation gave 5.70 eV for the vacancy on Bi1, against rhombohedral Bi (space group R-3m). The vacancy is set against the supercell relaxed without it, which lies 0.04 eV under the undistorted crystal. The cell's net moment changed by 1.00 μB. A lone vacancy's energy in this crystal may be very different, so nothing here counts as a value. A learned potential (PET-OMat) finds the crystal itself ready to distort, as DFT does, so DFT started from the undistorted crystal. There was no general search for other minima, and one may be lower. 16 further starting structures for DFT had a new bond between two of the vacancy's anions, or one anion moved into the empty site. One of the second kind gave the lowest form. Its lead over the other forms may include the crystal's own gain."]}, "run_times": {"this_property": ["The learned potential PET-OMat, relaxations of a supercell with a vacancy (107 atoms, 2 defect positions): 2.8 min on 16 vCPUs (AMD EPYC).", "r²SCAN relaxation in a fixed cell, 37 runs (3 k-points): from 73 s (107 atoms, 14 steps) to 8.2 min (107 atoms, spin-polarised, 25 steps) on 16 vCPUs (Intel Xeon), summing to 2.3 h.", "r²SCAN single point, 39 runs: from 24 s (36 atoms, 27 k-points) to 4.0 min (107 atoms, 9 k-points, spin-polarised) on 16 vCPUs (Intel Xeon), summing to 56 min.", "r²SCAN single point (36 atoms, 9 k-points): 31 s on 4 vCPUs (Intel Xeon).", "r²SCAN single point, 8 runs (107 atoms, 3 k-points, spin-polarised): 3.8 to 6.6 min each on 16 vCPUs (Intel Xeon), summing to 37 min.", "Together these used 63 vCPU-hours.", "Its runs, timed or not, include those on the perfect crystal, but not any shared ones behind its element's energy."]}}